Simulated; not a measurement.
{"property": "capture of carriers at a defect's level", "host": "bixbyite In₂O₃", "formula": "In2O3", "space_group": "Ia-3", "defect": "Ni on a site of In", "symbol": "Ni_In", "level": "(0/-1)", "lies_on": "site 1 of In's 2 kinds (6 O at a mean 2.18 Å in the crystal)", "series": ["Capture at the levels of Ni_In in bixbyite In₂O₃", "Capture at the (0/-1) level of Ni_In in bixbyite In₂O₃, alone and with a neighbouring defect", "Capture at the (0/-1) level of defects on a site of In in bixbyite In₂O₃", "Capture at the (0/-1) level of Ni on a cation's site, in several hosts"], "method": "Every value is calculated by DFT, and not measured, in our plane-wave PAW DFT code. Each is under its method's name: the screened hybrid HSE06; DD-r²SCAN, which is r²SCAN with a share of 1/ε∞ = 0.232 of unscreened exact exchange; the middle-range hybrid HISS; or plain r²SCAN, whose gap is too narrow. The cell has 160 sites, on r²SCAN's lattice, with one mean-value k-point and smooth cutoffs centred on 510 eV (HSE06 and HISS) and 540 eV (DD-r²SCAN and r²SCAN). Each charge's start came from a search of many sites, shapes and spins in r²SCAN and HSE06. HSE06 relaxed those starts. To find two states that a downhill path joins, one charge's structure is then given the other charge and relaxed. Each method relaxed both states at those spins, and followed each along the line through the minima, with closed shells kept unpolarised. Lower electronic states were searched for at both minima's structures, and not at the other points. The points take a looser SCF tolerance than the default, which moved a test's energy by under 0.2 meV. Where the carrier leaves its orbital on the defect, the difference of the two curves is extended as a straight line. Levels have Kumagai and Oba's correction (Phys. Rev. B 89, 195205), and count from that method's own band edges. The ions beyond the cell are added, as a second vibration that a point charge displaces, to the relaxation energies, Huang–Rhys factors, light, barriers and cross-sections. Cross-sections follow Alkauskas, Yan and Van de Walle (Phys. Rev. B 90, 075202), on each method's anharmonic curves. All take HSE06's electron–phonon coupling with the bands within 26 meV of the edge, uncorrected for the cell's charge, and a point charge's Sommerfeld factor at HSE06's harmonic mean mass. That analysis is by our own code. There is no spin–orbit coupling, dispersion term, vibrational entropy or narrowing of the gap by vibrations.", "lab_check": {"result": "This kind missed most of the marks that were set before it was compared with measurements. Only its levels passed. The figures are HSE06's, mostly for Si, Ge and GaN, and no gate oxide or silicon nitride was checked.", "levels": "Passed in HSE06 and DD-r²SCAN, and missed in the other two. 55 of 57 were found, and missed by 0.13 eV on average (10% of the gap), and by up to 0.67. DD-r²SCAN's missed by 0.13, HISS's by 0.18 and r²SCAN's by 0.28. Differences within a host missed by 0.14 eV, which is 90% of their mean size, though those over 0.2 eV had the right sign in 93% of pairs. The only three in oxides (Ga₂O₃ and ZnO) were all about 0.4 eV too shallow (34 to 71% of their depth). HSE06's gaps of GaN and AlN are 8% too narrow, and the other hybrids' 5 to 16% too wide. Oxides' gaps may be further off.", "relaxation_energies": "Missed. 20 were too large by 0.17 eV on average (53% of the measured mean), as an offset and not a factor, and the other hybrids' were larger still. In GaN about 0.07 eV of that comes from how the measured ones are defined. Changes within a host were good to 28%, and those over 0.1 eV had the right sign in 96% of pairs. Ten phonon energies were 37% too low, largely as they leave out the ions beyond the cell.", "light": "Missed. All 16 energies were too low, by 0.45 eV on average (17%; DD-r²SCAN's missed by 12% and HISS's by 11%) and by up to 1.3 in ZnO, though changes over 0.2 eV within a host all had the right sign. Ten widths in GaN were within 11% on average, but their order was unreliable.", "cross_sections": "Missed badly. 30 of 44 got a value. The 16 that release under three times their relaxation energy were off by a median factor of 10, and by up to 10⁵. The other 14 were off by a median factor of about 6,000, and by up to 10¹⁰ or more, nearly all too low, as were all 7 at attractive centres.", "barriers": "Missed. The cross-sections' own had a value for only 11, which missed by 0.02 eV on average, or as much as their size. Of the 16 classical barriers on the curves, 8 were under 0.1 eV, and the rest were 0.12 to 2.3 eV. So a high barrier or a small cross-section here doesn't show that the real capture is slow."}, "known_error": "A random sample, of 69 levels of 25 defects, was repeated in HSE06 in a cell about twice as large, at one k-point. In gaps over 2 eV the levels moved by 0.3% of the gap on average, the relaxation energies by 1.5% of their mean and the barriers by 5% of theirs. In narrower gaps those were 1.3%, 7% and 27%, the last mostly in a few cases. Cross-sections typically moved under twofold, but at worst by over 10⁵ (in Ge). By the later, fuller set of those repeats, about one in nine distances between the minima, and one in seven Huang–Rhys factors, moved by 10% or more. Searching 26 crossings in all coordinates changed their barriers by about 20% of their mean, and lowered 5 by over 0.1 eV. In a small cell, VASP's HSE06 repeated 172 sums of the two relaxation energies to 0.3% of their mean in the wider gaps, and to 0.5% in the narrower. In one more it ended in another electronic state, and was 55% higher. A barrier that rests on an extended curve is rough. Searching 47 defects again, with three times the random moves, found a state that was over 0.1 eV lower at 5 of their 154 stable charges (3%), all in oxides.", "definitions": "Q is the mass-weighted distance along the straight line from the higher charge's minimum (x = 0) to the lower's (x = 1). A charge's relaxation energy is its energy at the other's structure above its own minimum. Its phonon energy is from the cell's curvature along Q about that minimum, and its Huang–Rhys factor counts the phonons in its relaxation. A barrier on the curves is the least classical energy at which the two states meet, with the carrier at its band's edge. Tunnelling or a crossing off the line can make a real activation energy far lower, and a repulsive centre's field adds to it. Marcus's is (released − λ)²/4λ, for the mean relaxation energy λ, where the two are within twofold. A capture is inverted if it releases more than the final charge's relaxation energy. Light's energies are vertical ones, between the level and that band's edge. They're given where they lie in the gap and both charges keep the carrier on the defect, and don't show that it glows. A width is at half height, for a Gaussian. It takes one vibration along the line for all those in the cell, and so is narrower than they would give wherever soft and stiff ones both take part. A cross-section is for direct capture by many phonons alone, into one final structure, and is the coefficient over √(3kT/m), with the density-of-states mass. It leaves out capture through excited or hydrogen-like states, other vibrations, Auger capture and light, so a real one can be far larger. The carrier is taken to be in its band, though many oxides trap holes by themselves. A host's atom between the sites, with an empty site beside it, has sometimes just swung aside by about 1 Å, with its bonds whole. A small v is a vacancy.", "notes_with_values_in_HSE06_unless_they_name_another_method": ["In this host HSE06 traps a hole with no defect, about 0.12 eV from its band's edge. So a defect binds one only by as much as its level is deeper than that."], "band_gap_eV": {"HSE06": 2.6, "DD-r²SCAN": 3.52, "HISS": 3.55, "r²SCAN": 1.67}, "level_above_valence_band_eV": {"HSE06": 1.43, "DD-r²SCAN": 1.6, "HISS": 1.52, "r²SCAN": 1.3}, "distance_between_the_minima_u½Å": {"HSE06": 2.32, "DD-r²SCAN": 2.28, "HISS": 2.53, "r²SCAN": 2.09}, "longest_move_of_an_atom_Å": {"HSE06": 0.2, "DD-r²SCAN": 0.2, "HISS": 0.22, "r²SCAN": 0.18}, "part_of_each_relaxation_energy_from_ions_beyond_the_cell_eV": 0.22, "states": [{"charge": 0, "net_spin_μB": 1, "structure_in_HSE06": "One Ni lies on a 6-fold site of In, with 6 O at 1.96 to 2.18 Å.", "relaxation_energy_eV": {"HSE06": 0.96, "DD-r²SCAN": 0.89, "HISS": 1.06, "r²SCAN": 0.83}, "phonon_energy_meV": {"HSE06": 40, "DD-r²SCAN": 38, "HISS": 40, "r²SCAN": 39}, "Huang_Rhys_factor": {"HSE06": 22.0, "DD-r²SCAN": 21.0, "HISS": 24.0, "r²SCAN": 19.0}}, {"charge": -1, "net_spin_μB": 2, "structure_in_HSE06": "One Ni lies on a 6-fold site of In, with 6 O at 2.15 Å.", "relaxation_energy_eV": {"HSE06": 1.18, "DD-r²SCAN": 1.17, "HISS": 1.39, "r²SCAN": 0.95}, "phonon_energy_meV": {"HSE06": 36, "DD-r²SCAN": 36, "HISS": 36, "r²SCAN": 35}, "Huang_Rhys_factor": {"HSE06": 30.0, "DD-r²SCAN": 29.0, "HISS": 36.0, "r²SCAN": 24.0}}], "electron_capture": {"reaction": "Ni_In(0) + e⁻ → Ni_In(-1)", "centre": "neutral", "energy_released_eV": {"HSE06": 1.17, "DD-r²SCAN": 1.92, "HISS": 2.02, "r²SCAN": 0.37}, "barrier_on_the_curves_eV": {"HSE06": 0.0, "HISS": 0.07, "r²SCAN": 0.09}, "Marcus's_barrier_eV": {"HSE06": 0.0, "DD-r²SCAN": 0.19, "HISS": 0.13, "r²SCAN": 0.08}, "emitted_light_eV": {"DD-r²SCAN": 0.74, "HISS": 0.63}, "its_width_at_0_K_eV": {"DD-r²SCAN": 0.58}, "absorbed_light_that_frees_the_carrier_eV": {"HSE06": 2.13, "DD-r²SCAN": 2.8, "HISS": 3.08, "r²SCAN": 1.2}, "doubts_on_the_cross_section": "The coupling is that of one of several orbitals of nearly the same energy, so the carrier's own may differ.", "direct_multiphonon_cross_section_at_300_K_cm²": {"HSE06": 8.9e-16, "DD-r²SCAN": 6.6e-17, "HISS": 1.8e-16, "r²SCAN": 2.7e-17}, "its_range_among_the_hybrids_in_decades": 1.1, "in_HSE06": {"coupling_eV_per_u½Å": 0.012, "coupling_taken_at": "Ni_In(-1)", "Sommerfeld_factor_at_300_K": 1.0, "coefficient_at_300_K_cm³_per_s": 2.2e-08, "cross_section_cm²": {"150 K": 1.5e-15, "450 K": 6.3e-16}, "its_activation_energy_near_300_K_eV": -0.02}}, "hole_capture": {"reaction": "Ni_In(-1) + h⁺ → Ni_In(0)", "centre": "attractive", "energy_released_eV": {"HSE06": 1.43, "DD-r²SCAN": 1.6, "HISS": 1.52, "r²SCAN": 1.3}, "barrier_rests_on_an_extended_curve_in": "HSE06, DD-r²SCAN, HISS and r²SCAN", "barrier_on_the_curves_eV": {"HSE06": 0.09, "HISS": 0.09}, "Marcus's_barrier_eV": {"HSE06": 0.03, "DD-r²SCAN": 0.08, "HISS": 0.02, "r²SCAN": 0.05}, "emitted_light_eV": {"HSE06": 0.48, "DD-r²SCAN": 0.72, "HISS": 0.47, "r²SCAN": 0.47}, "its_width_at_0_K_eV": {"DD-r²SCAN": 0.39}, "absorbed_light_that_frees_the_carrier_eV": {"DD-r²SCAN": 2.78, "HISS": 2.92}, "doubts_on_the_cross_section": "A value over 8.5e-15 cm² passes what s-wave scattering allows at 300 K, so it only shows that the capture is very fast.", "direct_multiphonon_cross_section_at_300_K_cm²": {"HSE06": 2e-14, "DD-r²SCAN": 1.2e-15, "HISS": 2.5e-14, "r²SCAN": 1.6e-14}, "its_range_among_the_hybrids_in_decades": 1.3, "in_HSE06": {"coupling_eV_per_u½Å": 0.012, "coupling_taken_at": "Ni_In(0)", "Sommerfeld_factor_at_300_K": 33.0, "coefficient_at_300_K_cm³_per_s": 1.1e-07, "cross_section_cm²": {"150 K": 2.4e-14, "450 K": 2.1e-14}, "its_activation_energy_near_300_K_eV": 0.0}}, "agreement_between_methods": {"the_level_lies": {"in the gap's upper half": "HSE06 and r²SCAN", "in the gap's lower half": "DD-r²SCAN and HISS"}, "the_lower_barrier_on_the_curves_is": {"the electron's": "HSE06 and DD-r²SCAN", "neither, within 0.05 eV or both too high": "HISS and r²SCAN"}, "the_electron's_capture_is": {"not inverted": "HSE06 and r²SCAN", "inverted": "DD-r²SCAN and HISS"}, "the_hole's_capture_is": {"inverted": "HSE06, DD-r²SCAN, HISS and r²SCAN"}, "range_of_λ_among_the_hybrids_as_percent_of_its_mean": 18}, "atoms_in_HSE06": {"orbital_that_takes_the_carrier": "By Löwdin's projections at x = 0.5 and one k-point, which can make like atoms differ, it has 32% on Ni1 (mostly d), 13% on O1 (mostly p), 13% on O2 (mostly p), 13% on O3 (mostly p) and 13% on O4 (mostly p), and 1% on the half of the atoms that is furthest from the defect.", "bonds_and_near_distances_that_change_most_Å_from_0_to_-1": ["O1–Ni1 1.960 → 2.150", "O2–Ni1 1.960 → 2.150", "O3–Ni1 1.961 → 2.150", "O4–Ni1 1.961 → 2.150", "O1–In2 2.266 → 2.172", "In1–O2 2.266 → 2.172"], "columns": "atom | place at x = 0, in Å from the defect's middle | move to x = 1, in Å | moments at x = 0 and 1, in μB | Bader charges likewise", "nearest_atoms": ["Ni1 | 0.00 0.00 0.00 | 0.00 0.00 0.00 | 1.00 1.74 | 1.51 1.34", "O1 | 1.23 -0.83 1.28 | 0.10 -0.12 0.12 | -0.04 0.04 | -1.21 -1.30", "O2 | -1.23 0.83 -1.28 | -0.10 0.12 -0.12 | -0.04 0.04 | -1.22 -1.30", "O3 | -0.82 1.26 1.26 | -0.12 0.14 0.07 | -0.04 0.04 | -1.21 -1.30", "O4 | 0.82 -1.26 -1.26 | 0.12 -0.14 -0.07 | -0.04 0.04 | -1.21 -1.30", "O5 | 1.41 1.36 -0.94 | -0.02 -0.03 0.00 | 0.07 0.04 | -1.28 -1.30", "O6 | -1.41 -1.36 0.94 | 0.02 0.03 0.00 | 0.07 0.04 | -1.28 -1.30", "In1 | 0.01 2.51 -2.15 | -0.03 -0.02 -0.01 | 0.00 0.00 | 1.96 1.96", "In2 | -0.01 -2.51 2.15 | 0.03 0.02 0.01 | 0.00 0.00 | 1.96 1.96"]}, "curves_in_HSE06": {"columns": "x | Q in u½Å | the cell's energy in eV above its own minimum, of Ni_In(0) | of Ni_In(-1). Brackets mark a point that the curve leaves out, as one charge's electrons are changing their state there or before it, and a dash one that wasn't obtained.", "points": ["-1.33 | -3.08 | 2.640 | –", "-1.02 | -2.38 | 1.434 | –", "-0.71 | -1.65 | 0.632 | (2.528)", "-0.39 | -0.91 | 0.176 | 1.983", "0.00 | 0.00 | 0.000 | 0.959", "0.25 | 0.58 | 0.060 | 0.519", "0.50 | 1.16 | 0.219 | 0.222", "0.75 | 1.74 | 0.451 | 0.053", "1.00 | 2.32 | 0.734 | 0.000", "1.40 | 3.25 | (1.132) | 0.126", "1.88 | 4.37 | – | 0.576", "2.41 | 5.59 | – | 1.374", "2.99 | 6.94 | – | 2.572"]}, "host_crystal": {"primitive_cell_Å": ["5.0785 5.0785 5.0785", "5.0785 -5.0785 -5.0785", "-5.0785 5.0785 -5.0785"], "supercell_matrix": [[-1, 1, 0], [-1, -1, -2], [-1, -2, -1]], "nearest_image_Å": 14.4, "means_over_directions_in_r²SCAN": {"optical_permittivity": 4.31, "static_permittivity": 10.5, "mean_longitudinal_optical_phonon_meV": 70}, "masses_of_one_band_and_valley_in_HSE06": {"electron": {"density_of_states": 0.22, "harmonic_mean": 0.22}, "hole": {"density_of_states": 5.0, "harmonic_mean": 4.4}}}, "run_times": ["HSE06 relaxation and search for lower electronic states in our DFT code, 3 runs (160 atoms): 23 to 35 s each on one H200.", "HSE06 in our DFT code: both charges' relaxations, the points of both curves, and the searches for lower electronic states (160 atoms): 294 s on one H200.", "HSE06 relaxation of the perfect supercell, and band edges in the primitive cell, in our DFT code (160 atoms): 18 s on one H200.", "HSE06 electron–phonon couplings with the band edges in our DFT code (160 atoms): 287 s on one H200.", "DD-r²SCAN in our DFT code: both charges' relaxations, the points of both curves, and the searches for lower electronic states (160 atoms): 454 s on one H100.", "DD-r²SCAN relaxation of the perfect supercell, and band edges in the primitive cell, in our DFT code (160 atoms): 17 s on one H100.", "HISS in our DFT code: both charges' relaxations, the points of both curves, and the searches for lower electronic states (160 atoms): 362 s on one H200.", "HISS relaxation of the perfect supercell, and band edges in the primitive cell, in our DFT code (160 atoms): 38 s on one H200.", "r²SCAN in our DFT code: both charges' relaxations, the points of both curves, and the searches for lower electronic states (160 atoms): 1,063 s on 32 vCPUs (AMD EPYC).", "r²SCAN relaxation of the perfect supercell, and band edges in the primitive cell, in our DFT code (160 atoms): 28 s on 32 vCPUs (AMD EPYC)."]}